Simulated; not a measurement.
{"formula": "ScAu7Zn5", "space_group": "Imm2", "property": "relaxed structure and formation energy", "method": {"name": "r²SCAN", "program": "dft", "known_error": "On alloys and other crystals with few anions or none in our tests, it missed measured formation enthalpies by 0.05 eV per atom and volumes by 1.5% on average. Its competing phases and elements may have used any of our builds. Put on one zero, their energies agreed within 0.13 meV per atom in nine of ten, but about one magnetic run in fifty ended in another state."}, "notes": ["A learned potential took the relaxation's first steps, and DFT finished it. No distortion of lower symmetry was looked for, except any that an order of spins or orbitals brings, so the crystal may be unstable against one.", "The values with spin–orbit coupling rest on a further run, with no atom moved. All the others leave it out.", "The hull is built from a list of measured and predicted phases of these elements, in the same method. Most of those were relaxed by a learned potential and then loosely by DFT, which in a few left the potential's cell as it was.", "In our tests the cohesive energies of 22 transition metals missed by 0.4 eV per atom on average, and a compound carries its elements' errors in proportion.", "The states at the Fermi level are averaged over about 0.1 eV.", "A label such as Au1 counts that element's sites, in the structure's order.", "The formation energy is relative to hcp Sc (ferromagnetic in r²SCAN, unlike the real metal; the moments lower that metal by about 40 meV per Sc atom), fcc Au and hcp Zn.", "Our list of phases has no other structure of this formula, so none was compared."], "structure": {"cell": {"a": 5.265, "b": 9.203, "c": 8.988}, "sites": [["Sc", "2a", 0, 0, 0], ["Au", "2a", 0, 0, 0.3258], ["Au", "2a", 0, 0, 0.6627], ["Au", "2b", 0, 0.5, 0.2656], ["Au", "4d", 0, 0.324, 0.5187], ["Au", "4d", 0, 0.3236, 0.0031], ["Zn", "2b", 0, 0.5, 0.755], ["Zn", "8e", 0.2509, 0.2493, 0.7606]], "relaxed_in": "r²SCAN", "before_relaxation": {"source": "a calculated one from the Alexandria database", "space_group": "Imm2", "cell": {"a": 5.316, "b": 9.293, "c": 9.11}, "sites": [["Sc", "2a", 0, 0, 0], ["Au", "2a", 0, 0, 0.3261], ["Au", "2a", 0, 0, 0.6609], ["Au", "2b", 0, 0.5, 0.2724], ["Au", "4d", 0, 0.3228, 0.5216], ["Au", "4d", 0, 0.3259, 0.007], ["Zn", "2b", 0, 0.5, 0.7553], ["Zn", "8e", 0.25, 0.2484, 0.7643]]}}, "values": {"formation_energy_eV_per_atom": -0.323, "energy_above_hull_meV_per_atom": 57, "cohesive_energy_eV_per_atom": 3.04, "band_gap_eV": 0.0, "states_at_fermi_level_per_eV_per_atom": 0.36, "unenhanced_sommerfeld_coefficient_mJ_per_K2_per_mol_of_atoms": 0.84, "density_g_per_cm3": 13.35, "volume_Å3_per_atom": 16.75, "magnetic_order": "none", "formation_energy_with_spin_orbit_eV_per_atom": -0.332, "band_gap_with_spin_orbit_eV": 0.0, "states_at_fermi_level_with_spin_orbit_per_eV_per_atom": 0.36, "dimensions_of_bonding": 3, "is_polar": true, "nearest_neighbours_Å": {"Zn–Zn": 2.62, "Au–Zn": 2.64, "Sc–Au": 2.93}, "neighbours": {"Sc": "10 Au at 2.93 to 3.37 Å and 10 Zn (4 at 3.41, 2 at 3.49 and 4 at 3.54 Å)", "Au1": "6 Zn (2 at 2.71 and 4 at 2.72 Å), 1 Sc at 2.93 Å and 1 Au at 3.03 Å", "Au2": "4 Zn at 2.79 Å, 9 Au at 2.79 to 3.41 Å and 1 Sc at 3.03 Å", "Au3": "4 Zn at 2.64 Å, 6 Au (4 at 2.79 and 2 at 2.86 Å) and 2 Sc at 3.37 Å [distorted icosahedron]", "Au4": "5 Zn (2 at 2.64, 1 at 2.67 and 2 at 2.75 Å), 5 Au at 2.79 to 3.25 Å and 2 Sc at 3.10 Å", "Au5": "5 Zn (2 at 2.64, 2 at 2.74 and 1 at 2.76 Å), 8 Au at 2.86 to 3.48 Å and 1 Sc at 2.98 Å", "Zn1": "4 Zn at 2.66 Å and 6 Au (2 at 2.67, 2 at 2.71 and 2 at 2.76 Å)", "Zn2": "3 Zn (1 at 2.62, 1 at 2.64 and 1 at 2.66 Å), 7 Au at 2.64 to 2.79 Å and 1 Sc at 3.41 Å"}, "lowest_mixture_of_other_formulas": [{"formula": "AuZn", "space_group": "P2_13", "share_of_atoms": 0.769, "formation_energy_eV_per_atom": -0.232, "structure_is_by_analogy": true}, {"formula": "ScAu2", "space_group": "I4/mmm", "share_of_atoms": 0.231, "formation_energy_eV_per_atom": -0.874, "structure_is_from": "the Materials Project"}], "energy_above_that_mixture_meV_per_atom": 57}, "notes_on_the_results": {"notes": ["The AuZn in the mixture lies 10 meV per atom below a measured form, which is in space group Pm-3m (COD 1510322).", "No lower state came from starting with parallel or opposed spins."]}, "run_times": {"relaxation_and_ground_state": ["The learned potential PET-MAD, first guess at the structure, which DFT may not use (13 atoms): 11 s on 4 vCPUs (Intel Xeon).", "r²SCAN single point, 6 runs (13 atoms): from 12 s (160 k-points, light settings) to 48 s (45 k-points, spin-polarised) on 4 vCPUs, summing to 2.6 min.", "r²SCAN single point, 4 runs: from 35 s (13 atoms, 500 k-points) to 87 s (26 atoms, 80 k-points, spin-polarised, light settings) on 16 vCPUs (Intel Xeon), summing to 3.7 min.", "r²SCAN relaxation (13 atoms, 180 k-points, 5 steps): 45 s on 16 vCPUs (Intel Xeon).", "r²SCAN single point with band energies (13 atoms, 256 k-points, bands at 228 k-points): 55 s on 16 vCPUs (Intel Xeon).", "r²SCAN single point with density of states (13 atoms, 144 k-points, 1,152-point k-mesh for the density of states): 29 s on 16 vCPUs (Intel Xeon).", "r²SCAN+SOC single point with density of states (13 atoms, 144 k-points, 1,152-point k-mesh for the density of states): 2.6 min on 16 vCPUs (Intel Xeon).", "Together these used 2.4 vCPU-hours."]}}